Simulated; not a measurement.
{"material": "amorphous As₅Se₇₀Te₂₅", "nominal_atomic_percent": {"As": 5.0, "Se": 70.0, "Te": 25.0}, "how_its_cells_were_made": "A learned potential (a NEP) cooled 6 melts of about 100 atoms (starting temperature 1200 K) at 0.7 K/ps, under 0.3 GPa, and another, PET-MAD, annealed them. VASP, in r²SCAN+rVV10 without spin, then relaxed each glass's atoms and volume at 0 K. The melts were cooled under a load, which was chosen to bring six trial glasses near their measured densities. So fast a quench leaves more disorder than a real glass has, and the composition may really crystallise or unmix.", "cell": "Number 3 of 6. One cell's values scatter about the glass's.", "atoms_in_the_cell": {"As": 4, "Se": 69, "Te": 25}, "structure": {"method": "A learned potential's quench, last relaxed in r²SCAN+rVV10 by our DFT code.", "cubic_cell_side_angstrom": 14.711, "positions_angstrom": {"As": [[2.61, 2.28, 9.43], [7.26, 10.22, 4.71], [14.15, 13.55, 3.21], [9.42, 4.68, 1.18]], "Se": [[8.97, 4.33, 3.45], [3.03, 8.52, 1.11], [14.33, 11.02, 10.3], [4.0, 0.32, 9.18], [9.59, 10.7, 4.06], [5.68, 3.06, 3.77], [6.42, 0.88, 3.31], [3.44, 2.31, 1.53], [6.72, 12.55, 4.36], [4.92, 12.67, 5.85], [0.86, 13.46, 5.25], [5.31, 6.25, 7.93], [13.45, 7.16, 1.37], [10.78, 12.33, 11.97], [13.25, 6.72, 11.94], [13.25, 4.82, 1.64], [5.6, 11.64, 9.48], [8.24, 10.35, 14.45], [3.22, 3.08, 7.2], [12.79, 3.69, 9.3], [11.46, 13.67, 5.62], [0.65, 1.25, 8.4], [8.23, 1.5, 9.21], [11.11, 7.38, 5.09], [11.83, 3.15, 4.45], [10.54, 10.05, 11.48], [6.41, 9.34, 2.68], [9.46, 7.83, 8.4], [14.53, 7.39, 8.22], [6.68, 3.49, 5.91], [8.26, 2.72, 0.22], [7.18, 1.85, 11.22], [11.18, 13.5, 2.07], [11.5, 10.44, 7.98], [8.59, 13.15, 11.48], [10.63, 2.7, 6.44], [2.96, 2.29, 13.84], [9.33, 6.59, 6.41], [13.9, 7.93, 3.53], [10.17, 8.6, 3.27], [6.42, 13.01, 7.77], [10.1, 9.21, 13.66], [2.45, 13.16, 12.15], [14.59, 9.49, 7.02], [0.49, 4.7, 5.57], [2.27, 4.19, 2.39], [1.05, 0.1, 1.96], [4.47, 12.0, 1.8], [5.46, 2.1, 7.33], [11.86, 1.82, 14.65], [14.31, 9.7, 13.85], [8.06, 5.17, 12.9], [0.15, 3.89, 0.22], [3.89, 6.37, 13.19], [13.49, 5.86, 6.82], [3.03, 6.54, 8.31], [10.29, 4.64, 12.41], [6.23, 9.5, 8.82], [8.93, 13.85, 9.28], [13.38, 2.94, 13.25], [7.69, 6.24, 0.41], [1.37, 7.41, 4.2], [14.17, 0.14, 10.08], [3.81, 5.87, 1.91], [6.43, 14.4, 14.16], [14.53, 11.2, 2.76], [11.14, 6.44, 11.09], [13.88, 11.65, 12.46], [4.66, 10.61, 12.79]], "Te": [[8.79, 1.39, 2.31], [6.49, 6.02, 10.22], [2.51, 0.32, 4.1], [12.8, 10.68, 0.94], [4.12, 14.15, 0.44], [12.86, 14.13, 0.26], [2.3, 10.22, 6.74], [2.93, 10.82, 0.14], [11.99, 1.6, 10.46], [1.96, 12.24, 9.85], [2.86, 8.65, 9.78], [1.86, 7.39, 12.02], [6.28, 8.88, 13.51], [1.18, 0.81, 12.66], [14.63, 4.83, 10.65], [4.8, 6.0, 4.28], [2.81, 9.49, 3.98], [8.76, 13.65, 0.91], [5.24, 0.1, 11.45], [12.35, 12.77, 7.86], [14.16, 2.4, 5.23], [8.71, 10.25, 7.96], [7.23, 6.98, 3.38], [4.81, 4.47, 11.71], [9.46, 0.5, 5.95]]}}, "density": {"method": "The volume that VASP's r²SCAN+rVV10 gave after the learned potential's quench.", "known_error": "It was about 4% under the measured density in 32 chalcogenide glasses and films.", "g_per_cm3": 4.66}, "thermal_conductivity": {"method": "Calculated by the harmonic theory of Allen and Feldman, in r²SCAN+rVV10 without spin, by our plane-wave PAW DFT code. That relaxed the cell's atoms again at its volume, to 0.003 eV/Å, and found its force constants by perturbation theory, at 300 eV and Γ. They were interpolated to 4×4×4 wavevectors. The long-ranged forces of the Born charges are left out in this cell, where the filled and empty levels at that k-point, which may be a defect's, lie within 0.5 eV, and the levels there are smeared by 0.05 eV. A mode's diffusivity sums its couplings to the others by the heat flux, and we gave that sum's delta function a Gaussian's standard deviation of 0.31 meV, which is four spacings of the lower half of the modes. The modes have Bose–Einstein statistics, and the structure is frozen at every temperature. Anharmonicity, the long free paths of sound waves, any electrons' heat and a film's interfaces are left out.", "known_error": "It usually reads low, and it failed its check on changes. For about 35 chalcogenide glasses and films at room temperature, it gave a median of about 0.75 of the measured value, and 0.6 to 1.15 for eight in ten. Most bulk selenides read about 0.7, as did Ge₂Sb₂Te₅, the best-measured film, while one laboratory's films and two Te-rich glasses mostly read high. It followed the changes among bulk Ge–Ga–Se glasses, but among like tellurides it did worse than assuming none. Other temperatures are unchecked, and many such glasses soften or crystallise below 600 K.", "cautions": ["Some of these results are doubtful; see the notes after them."], "at_300_k_w_per_m_k": 0.122, "along_x_y_and_z_at_300_k_w_per_m_k": [0.127, 0.132, 0.106], "by_temperature_w_per_m_k": {"100 K": 0.116, "150 K": 0.119, "200 K": 0.121, "250 K": 0.121, "300 K": 0.122, "400 K": 0.122, "500 K": 0.122, "600 K": 0.122}, "notes_on_the_results": {"cautions": ["In this cell, some interpolated modes away from Γ are imaginary, and are left out."]}}, "run_times": ["r²SCAN+rVV10 relaxation, perturbation theory and Allen–Feldman sums in our DFT code (98 atoms): 1,187 s on 16 vCPUs (AMD EPYC)."]}